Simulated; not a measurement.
{"material": "amorphous Ga₀.₆Lu₀.₄O₁.₅ on 4H-SiC", "family": "amorphous insulators on GaN and silicon carbide", "design": {"channel": "4H-SiC", "host": "Ga", "guest": "Lu", "share": 0.4, "nitrogen": 0}, "what": "one periodic stack of amorphous Ga₀.₆Lu₀.₄O₁.₅ and 4H-SiC(0001), with two interfaces", "formula": "Ga25Lu17C120H24O75Si120", "method": "Quenched from the melt with the learned potential PET-MAD, and partly relaxed in r²SCAN with the channel's inner planes held. The barriers use this stack's line-up, HSE06 edges for the channel, and dielectric-dependent PBE0 edges for the vibrating glass. The channel is two mirrored halves, whose backs are capped with hydrogen and face each other across a gap.", "check_against_measurements": {"summary": "Barriers for holes were compared with 18 photoemission values from three groups, mostly of simple oxides on GaN. A change of insulator within one group's values was 0.63 eV off, against 1.03 eV for predicting no change, but among the metal oxides alone it was hardly better than predicting no change. Barriers for electrons failed the same check (1.6 eV off, no better than no change), and oxynitrides, the interface's own dipole and the other properties are unchecked.", "properties": {"barrier for holes": {"bar": "missed, with an error in a change of 0.63 eV, where 0.5 was allowed and predicting no change gives 1.03", "least_change_taken_as_resolved": "0.65 eV"}}, "failed": {"barrier for electrons": "an error in a change of 1.63 eV, against a bar of 0.50 and 1.60 for predicting no change"}}, "known_limit": "Against 12 measured cases on GaN and SiC, ten of this method's conduction edges were within about 0.8 eV, as often high as low. MgO's was about 3 eV too low, and that of an oxide of Al and Ti 1.5 eV too high. So a change in the barrier for electrons between insulators was no better than predicting none.", "caveats": ["By our own rule, a cell is partly crystallised if its cations' strongest Bragg peak is over half a perfect crystal's. Glassy ones have 0.15 to 0.4 of it, and some lie between.", "The hybrid's gaps of these glasses can miss those of real films by about 2 eV either way. Silica's is 9.9 eV against a measured 8.9 (Afanas'ev and Stesmans, 2000), and MgO's barriers on GaN are 2.3 eV for holes and 0.1 for electrons, against a measured 1.2 and 2.8 (Supardan and colleagues, 2019)."], "quench_ps": 13.8, "partly_crystallised": false, "strongest_bragg_peak_of_the_cations": 0.239, "barriers_ev": {"electrons": 0.113, "holes": 1.847}, "r2scan_gap_at_one_k_point_ev": 2.655, "largest_force_left_ev_angstrom": 0.09, "structure_from_learned_potential": {"lattice_angstrom": [[9.228, 5.328, 0.0], [-9.228, 5.328, 0.0], [0.0, 0.0, 44.012]], "sites_fractional": [["Si", 0.9926, 0.4966, 0.6231], ["Si", 0.1614, 0.8292, 0.6223], ["Si", 0.0018, 0.004, 0.6207], ["Si", 0.1651, 0.335, 0.6224], ["Si", 0.3288, 0.6673, 0.6221], ["Si", 0.3298, 0.1659, 0.6217], ["Si", 0.4997, 0.499, 0.6238], ["Si", 0.6661, 0.835, 0.6229], ["Si", 0.4948, 0.9978, 0.6212], ["Si", 0.661, 0.3315, 0.6235], ["Si", 0.8321, 0.6693, 0.6228], ["Si", 0.8286, 0.1631, 0.6237], ["C", 0.1608, 0.6632, 0.6081], ["C", 0.3287, 0.9979, 0.6083], ["C", 0.1672, 0.1698, 0.6074], ["C", 0.3337, 0.5017, 0.609], ["C", 0.4987, 0.8332, 0.6083], ["C", 0.4974, 0.3327, 0.6086], ["C", 0.6648, 0.6673, 0.6093], ["C", 0.8318, 0.0003, 0.6082], ["C", 0.6636, 0.166, 0.6089], ["C", 0.8278, 0.4993, 0.609], ["C", 0.9985, 0.8339, 0.608], ["C", 0.9953, 0.3313, 0.6093], ["Si", 0.1653, 0.6656, 0.5654], ["Si", 0.3323, 0.9995, 0.5652], ["Si", 0.1671, 0.1676, 0.5649], ["Si", 0.3337, 0.5003, 0.5658], ["Si", 0.5001, 0.8333, 0.5653], ["Si", 0.4997, 0.3335, 0.5655], ["Si", 0.6662, 0.6667, 0.5658], ["Si", 0.8329, 0.0002, 0.5654], ["Si", 0.6664, 0.1669, 0.5656], ["Si", 0.8322, 0.4998, 0.5657], ["Si", 0.9997, 0.8331, 0.5652], ["Si", 0.9989, 0.3328, 0.5658], ["C", 0.1667, 0.5, 0.5513], ["C", 0.3333, 0.8333, 0.5513], ["C", 0.1667, 1.0, 0.5513], ["C", 0.3333, 0.3333, 0.5513], ["C", 0.5, 0.6667, 0.5513], ["C", 0.5, 0.1667, 0.5513], ["C", 0.6667, 0.5, 0.5513], ["C", 0.8333, 0.8333, 0.5513], ["C", 0.6667, 1.0, 0.5513], ["C", 0.8333, 0.3333, 0.5513], ["C", 0.0, 0.6667, 0.5513], ["C", 0.0, 0.1667, 0.5513], ["Si", 0.1667, 0.5, 0.5082], ["Si", 0.3333, 0.8333, 0.5082], ["Si", 0.1667, 1.0, 0.5082], ["Si", 0.3333, 0.3333, 0.5082], ["Si", 0.5, 0.6667, 0.5082], ["Si", 0.5, 0.1667, 0.5082], ["Si", 0.6667, 0.5, 0.5082], ["Si", 0.8333, 0.8333, 0.5082], ["Si", 0.6667, 1.0, 0.5082], ["Si", 0.8333, 0.3333, 0.5082], ["Si", 0.0, 0.6667, 0.5082], ["Si", 0.0, 0.1667, 0.5082], ["C", 0.1667, 0.6667, 0.4939], ["C", 0.3333, 0.0, 0.4939], ["C", 0.1667, 0.1667, 0.4939], ["C", 0.3333, 0.5, 0.4939], ["C", 0.5, 0.8333, 0.4939], ["C", 0.5, 0.3333, 0.4939], ["C", 0.6667, 0.6667, 0.4939], ["C", 0.8333, 0.0, 0.4939], ["C", 0.6667, 0.1667, 0.4939], ["C", 0.8333, 0.5, 0.4939], ["C", 0.0, 0.8333, 0.4939], ["C", 0.0, 0.3333, 0.4939], ["Si", 0.1667, 0.6667, 0.451], ["Si", 0.3333, 0.0, 0.451], ["Si", 0.1667, 0.1667, 0.451], ["Si", 0.3333, 0.5, 0.451], ["Si", 0.5, 0.8333, 0.451], ["Si", 0.5, 0.3333, 0.451], ["Si", 0.6667, 0.6667, 0.451], ["Si", 0.8333, 0.0, 0.451], ["Si", 0.6667, 0.1667, 0.451], ["Si", 0.8333, 0.5, 0.451], ["Si", 0.0, 0.8333, 0.451], ["Si", 0.0, 0.3333, 0.451], ["C", 1.0, 0.5, 0.4369], ["C", 0.1667, 0.8333, 0.4369], ["C", 0.0, 0.0, 0.4369], ["C", 0.1667, 0.3333, 0.4369], ["C", 0.3333, 0.6667, 0.4369], ["C", 0.3333, 0.1667, 0.4369], ["C", 0.5, 0.5, 0.4369], ["C", 0.6667, 0.8333, 0.4369], ["C", 0.5, 1.0, 0.4369], ["C", 0.6667, 0.3333, 0.4369], ["C", 0.8333, 0.6667, 0.4369], ["C", 0.8333, 0.1667, 0.4369], ["Si", 1.0, 0.5, 0.3938], ["Si", 0.1667, 0.8333, 0.3938], ["Si", 0.0, 0.0, 0.3938], ["Si", 0.1667, 0.3333, 0.3938], ["Si", 0.3333, 0.6667, 0.3938], ["Si", 0.3333, 0.1667, 0.3938], ["Si", 0.5, 0.5, 0.3938], ["Si", 0.6667, 0.8333, 0.3938], ["Si", 0.5, 1.0, 0.3938], ["Si", 0.6667, 0.3333, 0.3938], ["Si", 0.8333, 0.6667, 0.3938], ["Si", 0.8333, 0.1667, 0.3938], ["C", 0.1667, 0.6667, 0.3795], ["C", 0.3333, 0.0, 0.3795], ["C", 0.1667, 0.1667, 0.3795], ["C", 0.3333, 0.5, 0.3795], ["C", 0.5, 0.8333, 0.3795], ["C", 0.5, 0.3333, 0.3795], ["C", 0.6667, 0.6667, 0.3795], ["C", 0.8333, 0.0, 0.3795], ["C", 0.6667, 0.1667, 0.3795], ["C", 0.8333, 0.5, 0.3795], ["C", 0.0, 0.8333, 0.3795], ["C", 0.0, 0.3333, 0.3795], ["H", 0.1667, 0.6667, 0.3552], ["H", 0.3333, 0.0, 0.3552], ["H", 0.1667, 0.1667, 0.3552], ["H", 0.3333, 0.5, 0.3552], ["H", 0.5, 0.8333, 0.3552], ["H", 0.5, 0.3333, 0.3552], ["H", 0.6667, 0.6667, 0.3552], ["H", 0.8333, 0.0, 0.3552], ["H", 0.6667, 0.1667, 0.3552], ["H", 0.8333, 0.5, 0.3552], ["H", 0.0, 0.8333, 0.3552], ["H", 0.0, 0.3333, 0.3552], ["Si", 0.0004, 0.5014, 0.0002], ["Si", 0.1696, 0.8381, 0.0007], ["Si", 0.9994, 0.0053, 0.0021], ["Si", 0.1704, 0.337, 0.0006], ["Si", 0.3328, 0.6704, 0.0004], ["Si", 0.3327, 0.1682, 1.0], ["Si", 0.4983, 0.5014, 0.9987], ["Si", 0.6707, 0.8365, 0.0003], ["Si", 0.5027, 0.002, 0.9996], ["Si", 0.6647, 0.3342, 0.9991], ["Si", 0.835, 0.6699, 0.998], ["Si", 0.8298, 0.1694, 0.0015], ["C", 0.1669, 0.67, 0.0146], ["C", 0.3349, 0.0036, 0.014], ["C", 0.1688, 0.1703, 0.0149], ["C", 0.3343, 0.5037, 0.0137], ["C", 0.5011, 0.8341, 0.0141], ["C", 0.4981, 0.3354, 0.0134], ["C", 0.6668, 0.6661, 0.0133], ["C", 0.8325, 0.0035, 0.0155], ["C", 0.6655, 0.1698, 0.0148], ["C", 0.8328, 0.502, 0.0132], ["C", 0.0006, 0.8362, 0.0135], ["C", 0.0019, 0.3348, 0.0142], ["Si", 0.1668, 0.6673, 0.0574], ["Si", 0.3337, 0.0008, 0.0572], ["Si", 0.1673, 0.1675, 0.0577], ["Si", 0.3338, 0.5007, 0.0572], ["Si", 0.5003, 0.8334, 0.0571], ["Si", 0.4997, 0.3338, 0.0569], ["Si", 0.6665, 0.666, 0.0567], ["Si", 0.8328, 0.0005, 0.0578], ["Si", 0.6664, 0.1673, 0.0574], ["Si", 0.8329, 0.5004, 0.0566], ["Si", 0.9997, 0.8332, 0.057], ["Si", 0.0004, 0.3335, 0.0573], ["C", 0.1667, 0.5, 0.0714], ["C", 0.3333, 0.8333, 0.0714], ["C", 0.1667, 1.0, 0.0714], ["C", 0.3333, 0.3333, 0.0714], ["C", 0.5, 0.6667, 0.0714], ["C", 0.5, 0.1667, 0.0714], ["C", 0.6667, 0.5, 0.0714], ["C", 0.8333, 0.8333, 0.0714], ["C", 0.6667, 1.0, 0.0714], ["C", 0.8333, 0.3333, 0.0714], ["C", 0.0, 0.6667, 0.0714], ["C", 0.0, 0.1667, 0.0714], ["Si", 0.1667, 0.5, 0.1144], ["Si", 0.3333, 0.8333, 0.1144], ["Si", 0.1667, 1.0, 0.1144], ["Si", 0.3333, 0.3333, 0.1144], ["Si", 0.5, 0.6667, 0.1144], ["Si", 0.5, 0.1667, 0.1144], ["Si", 0.6667, 0.5, 0.1144], ["Si", 0.8333, 0.8333, 0.1144], ["Si", 0.6667, 1.0, 0.1144], ["Si", 0.8333, 0.3333, 0.1144], ["Si", 0.0, 0.6667, 0.1144], ["Si", 0.0, 0.1667, 0.1144], ["C", 0.1667, 0.6667, 0.1287], ["C", 0.3333, 0.0, 0.1287], ["C", 0.1667, 0.1667, 0.1287], ["C", 0.3333, 0.5, 0.1287], ["C", 0.5, 0.8333, 0.1287], ["C", 0.5, 0.3333, 0.1287], ["C", 0.6667, 0.6667, 0.1287], ["C", 0.8333, 0.0, 0.1287], ["C", 0.6667, 0.1667, 0.1287], ["C", 0.8333, 0.5, 0.1287], ["C", 0.0, 0.8333, 0.1287], ["C", 0.0, 0.3333, 0.1287], ["Si", 0.1667, 0.6667, 0.1716], ["Si", 0.3333, 0.0, 0.1716], ["Si", 0.1667, 0.1667, 0.1716], ["Si", 0.3333, 0.5, 0.1716], ["Si", 0.5, 0.8333, 0.1716], ["Si", 0.5, 0.3333, 0.1716], ["Si", 0.6667, 0.6667, 0.1716], ["Si", 0.8333, 0.0, 0.1716], ["Si", 0.6667, 0.1667, 0.1716], ["Si", 0.8333, 0.5, 0.1716], ["Si", 0.0, 0.8333, 0.1716], ["Si", 0.0, 0.3333, 0.1716], ["C", 1.0, 0.5, 0.1858], ["C", 0.1667, 0.8333, 0.1858], ["C", 0.0, 0.0, 0.1858], ["C", 0.1667, 0.3333, 0.1858], ["C", 0.3333, 0.6667, 0.1858], ["C", 0.3333, 0.1667, 0.1858], ["C", 0.5, 0.5, 0.1858], ["C", 0.6667, 0.8333, 0.1858], ["C", 0.5, 1.0, 0.1858], ["C", 0.6667, 0.3333, 0.1858], ["C", 0.8333, 0.6667, 0.1858], ["C", 0.8333, 0.1667, 0.1858], ["Si", 1.0, 0.5, 0.2288], ["Si", 0.1667, 0.8333, 0.2288], ["Si", 0.0, 0.0, 0.2288], ["Si", 0.1667, 0.3333, 0.2288], ["Si", 0.3333, 0.6667, 0.2288], ["Si", 0.3333, 0.1667, 0.2288], ["Si", 0.5, 0.5, 0.2288], ["Si", 0.6667, 0.8333, 0.2288], ["Si", 0.5, 1.0, 0.2288], ["Si", 0.6667, 0.3333, 0.2288], ["Si", 0.8333, 0.6667, 0.2288], ["Si", 0.8333, 0.1667, 0.2288], ["C", 0.1667, 0.6667, 0.2432], ["C", 0.3333, 0.0, 0.2432], ["C", 0.1667, 0.1667, 0.2432], ["C", 0.3333, 0.5, 0.2432], ["C", 0.5, 0.8333, 0.2432], ["C", 0.5, 0.3333, 0.2432], ["C", 0.6667, 0.6667, 0.2432], ["C", 0.8333, 0.0, 0.2432], ["C", 0.6667, 0.1667, 0.2432], ["C", 0.8333, 0.5, 0.2432], ["C", 0.0, 0.8333, 0.2432], ["C", 0.0, 0.3333, 0.2432], ["H", 0.1667, 0.6667, 0.2675], ["H", 0.3333, 0.0, 0.2675], ["H", 0.1667, 0.1667, 0.2675], ["H", 0.3333, 0.5, 0.2675], ["H", 0.5, 0.8333, 0.2675], ["H", 0.5, 0.3333, 0.2675], ["H", 0.6667, 0.6667, 0.2675], ["H", 0.8333, 0.0, 0.2675], ["H", 0.6667, 0.1667, 0.2675], ["H", 0.8333, 0.5, 0.2675], ["H", 0.0, 0.8333, 0.2675], ["H", 0.0, 0.3333, 0.2675], ["O", 0.289, 0.337, 0.7084], ["O", 0.9441, 0.1063, 0.9118], ["Ga", 0.6406, 0.9787, 0.684], ["O", 0.6668, 0.1432, 0.8729], ["Lu", 0.7149, 0.5018, 0.9278], ["O", 0.6771, 0.8489, 0.6606], ["O", 0.8562, 0.8773, 0.8783], ["Ga", 0.8621, 0.6321, 0.7457], ["O", 0.8422, 0.6827, 0.6603], ["O", 0.3083, 0.0669, 0.7813], ["Lu", 0.4479, 0.9156, 0.8765], ["O", 0.7121, 0.6608, 0.8289], ["O", 0.3438, 0.721, 0.8168], ["O", 0.974, 0.7734, 0.7142], ["Ga", 0.7711, 0.0192, 0.8768], ["O", 0.5057, 0.2771, 0.715], ["O", 0.1389, 0.6492, 0.7056], ["Lu", 0.0599, 0.836, 0.8733], ["O", 0.0387, 0.4691, 0.8561], ["Ga", 0.601, 0.2027, 0.8412], ["Ga", 0.5283, 0.549, 0.7572], ["O", 0.8552, 0.6008, 0.8781], ["O", 0.1759, 0.3296, 0.9619], ["Lu", 0.5106, 0.737, 0.9308], ["Ga", 0.2975, 0.8154, 0.6875], ["O", 0.5067, 0.352, 0.9093], ["Ga", 0.0083, 0.3056, 0.8336], ["O", 0.6454, 0.9543, 0.9114], ["O", 0.6051, 0.9949, 0.7654], ["Ga", 0.6071, 0.451, 0.6941], ["O", 0.2013, 0.3633, 0.8294], ["O", 0.8393, 0.6799, 0.9605], ["O", 0.4927, 0.0194, 0.8246], ["O", 0.7488, 0.9416, 0.7199], ["Ga", 0.6613, 0.7123, 0.8677], ["O", 0.0124, 0.5077, 0.9635], ["O", 0.1824, 0.8399, 0.9625], ["Ga", 0.4695, 0.1423, 0.6844], ["O", 0.2663, 0.5404, 0.7423], ["O", 0.6978, 0.5511, 0.7717], ["Lu", 0.4873, 0.1018, 0.7485], ["O", 0.757, 0.4026, 0.8222], ["O", 0.6147, 0.857, 0.8553], ["O", 0.8, 0.9443, 0.8025], ["Ga", 0.1586, 0.6636, 0.9444], ["O", 0.6297, 0.1226, 0.7068], ["Ga", 0.8373, 0.3728, 0.7833], ["O", 0.9618, 0.5408, 0.7635], ["O", 0.3242, 0.6751, 0.6589], ["Lu", 0.135, 0.9577, 0.7454], ["O", 0.8111, 0.1507, 0.6612], ["Lu", 0.2416, 0.1973, 0.8102], ["Lu", 0.569, 0.8669, 0.808], ["Ga", 0.9548, 0.498, 0.8897], ["O", 0.9972, 0.0222, 0.9653], ["O", 0.0866, 0.6703, 0.9083], ["O", 0.1699, 0.3351, 0.6593], ["Lu", 0.8368, 0.3144, 0.6959], ["O", 0.8091, 0.3719, 0.9128], ["O", 0.4837, 0.4949, 0.9605], ["Ga", 0.8581, 0.8126, 0.8041], ["O", 0.8318, 0.1773, 0.9639], ["O", 0.4708, 0.5449, 0.8614], ["O", 0.3253, 0.161, 0.6597], ["Ga", 0.3543, 0.3294, 0.9368], ["O", 0.0645, 0.0713, 0.7142], ["O", 0.1566, 0.0618, 0.8507], ["O", 0.3659, 0.7014, 0.8951], ["O", 0.5068, 0.0028, 0.9634], ["Ga", 0.9819, 0.6502, 0.6835], ["O", 0.0842, 0.1335, 0.7748], ["Ga", 0.2644, 0.0006, 0.9348], ["O", 0.9938, 0.7625, 0.8232], ["Lu", 0.2855, 0.5774, 0.8532], ["O", 0.2199, 0.8064, 0.7631], ["O", 0.5059, 0.4971, 0.6613], ["O", 0.9083, 0.2621, 0.7973], ["Lu", 0.3664, 0.5517, 0.693], ["O", 0.5708, 0.5865, 0.7164], ["Ga", 0.0818, 0.1238, 0.8818], ["O", 0.6421, 0.2746, 0.775], ["Ga", 0.8351, 0.5881, 0.8371], ["O", 0.8004, 0.501, 0.7092], ["Ga", 0.5806, 0.387, 0.7965], ["O", 0.322, 0.1653, 0.9612], ["O", 0.6543, 0.3303, 0.9623], ["Ga", 0.1782, 0.1853, 0.6813], ["O", 0.1014, 0.9673, 0.9133], ["Lu", 0.8576, 0.0786, 0.7631], ["O", 0.4628, 0.8073, 0.7055], ["O", 0.4153, 0.3844, 0.7805], ["Ga", 0.1589, 0.6299, 0.7471], ["Ga", 0.4254, 0.365, 0.8733], ["O", 0.9441, 0.2741, 0.7327], ["O", 0.2397, 0.8335, 0.8581], ["Ga", 0.9963, 0.1877, 0.9483], ["Lu", 0.1561, 0.3113, 0.7437], ["O", 0.3248, 0.9835, 0.7098], ["O", 0.9415, 0.1461, 0.8568], ["O", 0.9237, 0.8156, 0.7657], ["O", 0.153, 0.8135, 0.6597], ["Lu", 0.2583, 0.8666, 0.8107], ["O", 0.2505, 0.2926, 0.8981], ["O", 0.3232, 0.6705, 0.9624], ["O", 0.9699, 0.4881, 0.6603], ["O", 0.4834, 0.9907, 0.6592], ["Lu", 0.6442, 0.1537, 0.9286], ["Lu", 0.8736, 0.8794, 0.6913], ["O", 0.5478, 0.7186, 0.7705], ["O", 0.6447, 0.32, 0.6613], ["O", 0.6575, 0.6732, 0.9106], ["O", 0.0171, 0.0205, 0.6576], ["Lu", 0.8592, 0.8688, 0.9296], ["Ga", 0.569, 0.84, 0.7399], ["O", 0.6861, 0.8392, 0.9637], ["O", 0.4143, 0.04, 0.9102], ["O", 0.4809, 0.2908, 0.8375]]}, "structure_after_r2scan": {"lattice_angstrom": [[9.228, 5.328, 0.0], [-9.228, 5.328, 0.0], [0.0, 0.0, 44.012]], "sites_fractional": [["Si", 0.9953, 0.4959, 0.6226], ["Si", 0.1637, 0.8288, 0.6221], ["Si", 0.0036, 0.0034, 0.6207], ["Si", 0.1671, 0.3342, 0.6226], ["Si", 0.3315, 0.6661, 0.6219], ["Si", 0.3312, 0.1648, 0.622], ["Si", 0.5021, 0.498, 0.6239], ["Si", 0.6684, 0.8338, 0.6226], ["Si", 0.4964, 0.9962, 0.6211], ["Si", 0.6631, 0.3301, 0.6232], ["Si", 0.8345, 0.6683, 0.6228], ["Si", 0.8304, 0.1617, 0.6231], ["C", 0.1632, 0.6626, 0.608], ["C", 0.3306, 0.9975, 0.6083], ["C", 0.1688, 0.1691, 0.6074], ["C", 0.3355, 0.5003, 0.6091], ["C", 0.5006, 0.8323, 0.6082], ["C", 0.4988, 0.3314, 0.6087], ["C", 0.6667, 0.6661, 0.6092], ["C", 0.8337, 0.9992, 0.6079], ["C", 0.6649, 0.1646, 0.6087], ["C", 0.8298, 0.4985, 0.6088], ["C", 0.0003, 0.8335, 0.608], ["C", 0.9975, 0.3305, 0.6091], ["Si", 0.1657, 0.6655, 0.5654], ["Si", 0.3326, 0.9995, 0.5653], ["Si", 0.1674, 0.1675, 0.5651], ["Si", 0.334, 0.5, 0.5658], ["Si", 0.5004, 0.8331, 0.5653], ["Si", 0.4998, 0.3332, 0.5656], ["Si", 0.6666, 0.6665, 0.5659], ["Si", 0.8332, 1.0, 0.5653], ["Si", 0.6665, 0.1666, 0.5656], ["Si", 0.8323, 0.4997, 0.5657], ["Si", 1.0, 0.8331, 0.5653], ["Si", 0.9994, 0.3327, 0.5658], ["C", 0.1667, 0.5, 0.5513], ["C", 0.3333, 0.8333, 0.5513], ["C", 0.1667, 1.0, 0.5513], ["C", 0.3333, 0.3333, 0.5513], ["C", 0.5, 0.6667, 0.5513], ["C", 0.5, 0.1667, 0.5513], ["C", 0.6667, 0.5, 0.5513], ["C", 0.8333, 0.8333, 0.5513], ["C", 0.6667, 1.0, 0.5513], ["C", 0.8333, 0.3333, 0.5513], ["C", 0.0, 0.6667, 0.5513], ["C", 0.0, 0.1667, 0.5513], ["Si", 0.1667, 0.5, 0.5082], ["Si", 0.3333, 0.8333, 0.5082], ["Si", 0.1667, 1.0, 0.5082], ["Si", 0.3333, 0.3333, 0.5082], ["Si", 0.5, 0.6667, 0.5082], ["Si", 0.5, 0.1667, 0.5082], ["Si", 0.6667, 0.5, 0.5082], ["Si", 0.8333, 0.8333, 0.5082], ["Si", 0.6667, 1.0, 0.5082], ["Si", 0.8333, 0.3333, 0.5082], ["Si", 0.0, 0.6667, 0.5082], ["Si", 0.0, 0.1667, 0.5082], ["C", 0.1667, 0.6667, 0.4939], ["C", 0.3333, 0.0, 0.4939], ["C", 0.1667, 0.1667, 0.4939], ["C", 0.3333, 0.5, 0.4939], ["C", 0.5, 0.8333, 0.4939], ["C", 0.5, 0.3333, 0.4939], ["C", 0.6667, 0.6667, 0.4939], ["C", 0.8333, 0.0, 0.4939], ["C", 0.6667, 0.1667, 0.4939], ["C", 0.8333, 0.5, 0.4939], ["C", 0.0, 0.8333, 0.4939], ["C", 0.0, 0.3333, 0.4939], ["Si", 0.1667, 0.6667, 0.451], ["Si", 0.3333, 0.0, 0.451], ["Si", 0.1667, 0.1667, 0.451], ["Si", 0.3333, 0.5, 0.451], ["Si", 0.5, 0.8333, 0.451], ["Si", 0.5, 0.3333, 0.451], ["Si", 0.6667, 0.6667, 0.451], ["Si", 0.8333, 0.0, 0.451], ["Si", 0.6667, 0.1667, 0.451], ["Si", 0.8333, 0.5, 0.451], ["Si", 0.0, 0.8333, 0.451], ["Si", 0.0, 0.3333, 0.451], ["C", 1.0, 0.5, 0.4369], ["C", 0.1667, 0.8333, 0.4369], ["C", 0.0, 0.0, 0.4369], ["C", 0.1667, 0.3333, 0.4369], ["C", 0.3333, 0.6667, 0.4369], ["C", 0.3333, 0.1667, 0.4369], ["C", 0.5, 0.5, 0.4369], ["C", 0.6667, 0.8333, 0.4369], ["C", 0.5, 1.0, 0.4369], ["C", 0.6667, 0.3333, 0.4369], ["C", 0.8333, 0.6667, 0.4369], ["C", 0.8333, 0.1667, 0.4369], ["Si", 1.0, 0.5, 0.3938], ["Si", 0.1667, 0.8333, 0.3938], ["Si", 0.0, 0.0, 0.3938], ["Si", 0.1667, 0.3333, 0.3938], ["Si", 0.3333, 0.6667, 0.3938], ["Si", 0.3333, 0.1667, 0.3938], ["Si", 0.5, 0.5, 0.3938], ["Si", 0.6667, 0.8333, 0.3938], ["Si", 0.5, 1.0, 0.3938], ["Si", 0.6667, 0.3333, 0.3938], ["Si", 0.8333, 0.6667, 0.3938], ["Si", 0.8333, 0.1667, 0.3938], ["C", 0.1667, 0.6667, 0.3795], ["C", 0.3333, 0.0, 0.3795], ["C", 0.1667, 0.1667, 0.3795], ["C", 0.3333, 0.5, 0.3795], ["C", 0.5, 0.8333, 0.3795], ["C", 0.5, 0.3333, 0.3795], ["C", 0.6667, 0.6667, 0.3795], ["C", 0.8333, 0.0, 0.3795], ["C", 0.6667, 0.1667, 0.3795], ["C", 0.8333, 0.5, 0.3795], ["C", 0.0, 0.8333, 0.3795], ["C", 0.0, 0.3333, 0.3795], ["H", 0.1667, 0.6667, 0.3552], ["H", 0.3333, 0.0, 0.3552], ["H", 0.1667, 0.1667, 0.3552], ["H", 0.3333, 0.5, 0.3552], ["H", 0.5, 0.8333, 0.3552], ["H", 0.5, 0.3333, 0.3552], ["H", 0.6667, 0.6667, 0.3552], ["H", 0.8333, 0.0, 0.3552], ["H", 0.6667, 0.1667, 0.3552], ["H", 0.8333, 0.5, 0.3552], ["H", 0.0, 0.8333, 0.3552], ["H", 0.0, 0.3333, 0.3552], ["Si", 0.0004, 0.5, 0.0002], ["Si", 0.1695, 0.8358, 0.0007], ["Si", 0.9996, 0.0029, 0.0021], ["Si", 0.1699, 0.335, 0.0006], ["Si", 0.3328, 0.6688, 0.0004], ["Si", 0.3322, 0.1651, 0.0003], ["Si", 0.4979, 0.5001, 0.9991], ["Si", 0.6703, 0.834, 0.0005], ["Si", 0.5028, 0.0004, 0.9999], ["Si", 0.6657, 0.3321, 0.9992], ["Si", 0.8348, 0.6675, 0.9983], ["Si", 0.8305, 0.1671, 0.0014], ["C", 0.1669, 0.6684, 0.0146], ["C", 0.3345, 0.0012, 0.0142], ["C", 0.1687, 0.1685, 0.015], ["C", 0.3335, 0.5019, 0.014], ["C", 0.5012, 0.8325, 0.0142], ["C", 0.4984, 0.3335, 0.0133], ["C", 0.6668, 0.6644, 0.0136], ["C", 0.8328, 0.0014, 0.0155], ["C", 0.6664, 0.1681, 0.015], ["C", 0.8331, 0.5004, 0.0135], ["C", 0.0009, 0.8345, 0.0136], ["C", 0.0017, 0.3334, 0.0141], ["Si", 0.1667, 0.6671, 0.0573], ["Si", 0.3335, 0.0004, 0.0572], ["Si", 0.1672, 0.1672, 0.0576], ["Si", 0.3335, 0.5004, 0.0571], ["Si", 0.5003, 0.833, 0.057], ["Si", 0.4998, 0.3334, 0.0567], ["Si", 0.6664, 0.6655, 0.0567], ["Si", 0.8327, 0.0001, 0.0577], ["Si", 0.6667, 0.167, 0.0573], ["Si", 0.833, 0.5001, 0.0566], ["Si", 0.9998, 0.8329, 0.057], ["Si", 0.0004, 0.3332, 0.0572], ["C", 0.1667, 0.5, 0.0714], ["C", 0.3333, 0.8333, 0.0714], ["C", 0.1667, 1.0, 0.0714], ["C", 0.3333, 0.3333, 0.0714], ["C", 0.5, 0.6667, 0.0714], ["C", 0.5, 0.1667, 0.0714], ["C", 0.6667, 0.5, 0.0714], ["C", 0.8333, 0.8333, 0.0714], ["C", 0.6667, 1.0, 0.0714], ["C", 0.8333, 0.3333, 0.0714], ["C", 0.0, 0.6667, 0.0714], ["C", 0.0, 0.1667, 0.0714], ["Si", 0.1667, 0.5, 0.1144], ["Si", 0.3333, 0.8333, 0.1144], ["Si", 0.1667, 1.0, 0.1144], ["Si", 0.3333, 0.3333, 0.1144], ["Si", 0.5, 0.6667, 0.1144], ["Si", 0.5, 0.1667, 0.1144], ["Si", 0.6667, 0.5, 0.1144], ["Si", 0.8333, 0.8333, 0.1144], ["Si", 0.6667, 1.0, 0.1144], ["Si", 0.8333, 0.3333, 0.1144], ["Si", 0.0, 0.6667, 0.1144], ["Si", 0.0, 0.1667, 0.1144], ["C", 0.1667, 0.6667, 0.1287], ["C", 0.3333, 0.0, 0.1287], ["C", 0.1667, 0.1667, 0.1287], ["C", 0.3333, 0.5, 0.1287], ["C", 0.5, 0.8333, 0.1287], ["C", 0.5, 0.3333, 0.1287], ["C", 0.6667, 0.6667, 0.1287], ["C", 0.8333, 0.0, 0.1287], ["C", 0.6667, 0.1667, 0.1287], ["C", 0.8333, 0.5, 0.1287], ["C", 0.0, 0.8333, 0.1287], ["C", 0.0, 0.3333, 0.1287], ["Si", 0.1667, 0.6667, 0.1716], ["Si", 0.3333, 0.0, 0.1716], ["Si", 0.1667, 0.1667, 0.1716], ["Si", 0.3333, 0.5, 0.1716], ["Si", 0.5, 0.8333, 0.1716], ["Si", 0.5, 0.3333, 0.1716], ["Si", 0.6667, 0.6667, 0.1716], ["Si", 0.8333, 0.0, 0.1716], ["Si", 0.6667, 0.1667, 0.1716], ["Si", 0.8333, 0.5, 0.1716], ["Si", 0.0, 0.8333, 0.1716], ["Si", 0.0, 0.3333, 0.1716], ["C", 1.0, 0.5, 0.1858], ["C", 0.1667, 0.8333, 0.1858], ["C", 0.0, 0.0, 0.1858], ["C", 0.1667, 0.3333, 0.1858], ["C", 0.3333, 0.6667, 0.1858], ["C", 0.3333, 0.1667, 0.1858], ["C", 0.5, 0.5, 0.1858], ["C", 0.6667, 0.8333, 0.1858], ["C", 0.5, 1.0, 0.1858], ["C", 0.6667, 0.3333, 0.1858], ["C", 0.8333, 0.6667, 0.1858], ["C", 0.8333, 0.1667, 0.1858], ["Si", 1.0, 0.5, 0.2288], ["Si", 0.1667, 0.8333, 0.2288], ["Si", 0.0, 0.0, 0.2288], ["Si", 0.1667, 0.3333, 0.2288], ["Si", 0.3333, 0.6667, 0.2288], ["Si", 0.3333, 0.1667, 0.2288], ["Si", 0.5, 0.5, 0.2288], ["Si", 0.6667, 0.8333, 0.2288], ["Si", 0.5, 1.0, 0.2288], ["Si", 0.6667, 0.3333, 0.2288], ["Si", 0.8333, 0.6667, 0.2288], ["Si", 0.8333, 0.1667, 0.2288], ["C", 0.1667, 0.6667, 0.2432], ["C", 0.3333, 0.0, 0.2432], ["C", 0.1667, 0.1667, 0.2432], ["C", 0.3333, 0.5, 0.2432], ["C", 0.5, 0.8333, 0.2432], ["C", 0.5, 0.3333, 0.2432], ["C", 0.6667, 0.6667, 0.2432], ["C", 0.8333, 0.0, 0.2432], ["C", 0.6667, 0.1667, 0.2432], ["C", 0.8333, 0.5, 0.2432], ["C", 0.0, 0.8333, 0.2432], ["C", 0.0, 0.3333, 0.2432], ["H", 0.1667, 0.6667, 0.2675], ["H", 0.3333, 0.0, 0.2675], ["H", 0.1667, 0.1667, 0.2675], ["H", 0.3333, 0.5, 0.2675], ["H", 0.5, 0.8333, 0.2675], ["H", 0.5, 0.3333, 0.2675], ["H", 0.6667, 0.6667, 0.2675], ["H", 0.8333, 0.0, 0.2675], ["H", 0.6667, 0.1667, 0.2675], ["H", 0.8333, 0.5, 0.2675], ["H", 0.0, 0.8333, 0.2675], ["H", 0.0, 0.3333, 0.2675], ["O", 0.2895, 0.3298, 0.7091], ["O", 0.9457, 0.0987, 0.9116], ["Ga", 0.6444, 0.9714, 0.6841], ["O", 0.6662, 0.1296, 0.8742], ["Lu", 0.7268, 0.4945, 0.9279], ["O", 0.6814, 0.8457, 0.6602], ["O", 0.8626, 0.8658, 0.879], ["Ga", 0.8899, 0.6403, 0.7456], ["O", 0.8477, 0.6811, 0.6602], ["O", 0.3306, 0.067, 0.7818], ["Lu", 0.4507, 0.9021, 0.8772], ["O", 0.7213, 0.6564, 0.8292], ["O", 0.3554, 0.7135, 0.8176], ["O", 0.9903, 0.7767, 0.7141], ["Ga", 0.7744, 0.0132, 0.8777], ["O", 0.5153, 0.2767, 0.7148], ["O", 0.1527, 0.6517, 0.7046], ["Lu", 0.0584, 0.8179, 0.8733], ["O", 0.0465, 0.4546, 0.8557], ["Ga", 0.5925, 0.1907, 0.8438], ["Ga", 0.547, 0.5453, 0.7585], ["O", 0.8533, 0.5784, 0.8774], ["O", 0.1758, 0.3256, 0.9618], ["Lu", 0.5102, 0.7164, 0.9313], ["Ga", 0.3079, 0.8169, 0.6861], ["O", 0.511, 0.3474, 0.9129], ["Ga", 0.0157, 0.293, 0.832], ["O", 0.6486, 0.9395, 0.9124], ["O", 0.6222, 0.9845, 0.7653], ["Ga", 0.6163, 0.4512, 0.6945], ["O", 0.2101, 0.3531, 0.828], ["O", 0.8398, 0.675, 0.9609], ["O", 0.5044, 0.0116, 0.8241], ["O", 0.7552, 0.9294, 0.7195], ["Ga", 0.6683, 0.7021, 0.8681], ["O", 0.0126, 0.5069, 0.9636], ["O", 0.1824, 0.8359, 0.9624], ["Ga", 0.4726, 0.1411, 0.6846], ["O", 0.2786, 0.5384, 0.7416], ["O", 0.7266, 0.5598, 0.7699], ["Lu", 0.4999, 0.0824, 0.7489], ["O", 0.7257, 0.3728, 0.8227], ["O", 0.6218, 0.8474, 0.8561], ["O", 0.8133, 0.9327, 0.803], ["Ga", 0.1596, 0.6603, 0.9443], ["O", 0.6353, 0.1158, 0.7061], ["Ga", 0.8828, 0.3476, 0.7663], ["O", 0.99, 0.5469, 0.7616], ["O", 0.331, 0.6733, 0.6587], ["Lu", 0.1567, 0.9691, 0.7456], ["O", 0.8144, 0.1485, 0.6605], ["Lu", 0.2667, 0.1941, 0.8125], ["Lu", 0.5814, 0.8605, 0.8088], ["Ga", 0.9595, 0.4824, 0.889], ["O", 0.9981, 0.0178, 0.9652], ["O", 0.0863, 0.6589, 0.9077], ["O", 0.1739, 0.3345, 0.6597], ["Lu", 0.8332, 0.3109, 0.6935], ["O", 0.8176, 0.3597, 0.9134], ["O", 0.4804, 0.4948, 0.9611], ["Ga", 0.8764, 0.8039, 0.8061], ["O", 0.8335, 0.1715, 0.9638], ["O", 0.478, 0.5313, 0.8625], ["O", 0.3266, 0.1592, 0.6599], ["Ga", 0.3544, 0.3244, 0.9381], ["O", 0.061, 0.068, 0.7149], ["O", 0.1429, 0.0402, 0.8487], ["O", 0.3664, 0.6867, 0.8953], ["O", 0.5067, 0.0024, 0.9639], ["Ga", 0.9924, 0.65, 0.6832], ["O", 0.1126, 0.1314, 0.7739], ["Ga", 0.2681, 0.9967, 0.9347], ["O", 0.9949, 0.7333, 0.8231], ["Lu", 0.2943, 0.5629, 0.853], ["O", 0.2551, 0.8182, 0.7615], ["O", 0.5105, 0.4954, 0.6615], ["O", 0.936, 0.2542, 0.7934], ["Lu", 0.3713, 0.5462, 0.6928], ["O", 0.5757, 0.5808, 0.7171], ["Ga", 0.0815, 0.1072, 0.8815], ["O", 0.687, 0.2763, 0.765], ["Ga", 0.8254, 0.5624, 0.8367], ["O", 0.8131, 0.503, 0.7085], ["Ga", 0.6253, 0.3781, 0.788], ["O", 0.3206, 0.1591, 0.9617], ["O", 0.6598, 0.3267, 0.9625], ["Ga", 0.1774, 0.1817, 0.6815], ["O", 0.1048, 0.9593, 0.9125], ["Lu", 0.8797, 0.0481, 0.763], ["O", 0.4708, 0.8047, 0.7057], ["O", 0.4529, 0.3766, 0.7816], ["Ga", 0.184, 0.6407, 0.7456], ["Ga", 0.4295, 0.3515, 0.8764], ["O", 0.9432, 0.2756, 0.7331], ["O", 0.2469, 0.8326, 0.858], ["Ga", 0.9975, 0.1819, 0.9479], ["Lu", 0.1624, 0.3106, 0.7449], ["O", 0.3336, 0.9836, 0.7095], ["O", 0.9424, 0.1373, 0.8566], ["O", 0.9491, 0.8258, 0.7668], ["O", 0.1579, 0.8136, 0.6594], ["Lu", 0.2718, 0.8597, 0.811], ["O", 0.2504, 0.2783, 0.899], ["O", 0.3242, 0.6682, 0.9624], ["O", 0.9753, 0.4871, 0.6599], ["O", 0.4845, 0.9866, 0.6591], ["Lu", 0.6475, 0.1431, 0.9291], ["Lu", 0.8794, 0.872, 0.6906], ["O", 0.5557, 0.7093, 0.7711], ["O", 0.65, 0.3171, 0.6611], ["O", 0.664, 0.6619, 0.911], ["O", 0.0195, 0.0201, 0.6576], ["Lu", 0.8582, 0.862, 0.9301], ["Ga", 0.577, 0.8274, 0.7399], ["O", 0.684, 0.8323, 0.9639], ["O", 0.4165, 0.0282, 0.9105], ["O", 0.4535, 0.2476, 0.8457]]}, "definitions": "The barrier for holes is the channel's valence edge less the insulator's, and that for electrons is the insulator's conduction edge less the channel's. By our own rule, the glass's valence edge passes over one filled level for every 20 anions, which in oxides usually puts it 0.2 to 0.7 eV under the highest, and with nitrogen can put it further. Its conduction edge passes over up to as many empty levels that are spread over fewer than ten atoms.", "run_times": ["r²SCAN and HSE06 on the channel's crystal (8 atoms): 8 s on 16 vCPUs (Intel Xeon).", "melt, quench and vibrations of the glass with PET-MAD, 6 runs (115 atoms): 1,586 to 1,708 s each on 4 vCPUs (AMD EPYC, Intel Xeon).", "r²SCAN relaxation of the glass in the DFT code, 6 runs (115 atoms): 341 to 1,049 s each on 16 vCPUs (Intel Xeon).", "levels of the glass in the DFT code, once with HSE06 and twice with dielectric-dependent PBE0, 6 runs (115 atoms): 651 to 1,281 s each on 16 vCPUs (Intel Xeon).", "melt and quench of the insulator on the channel with PET-MAD, 10 runs (285 atoms): 728 to 1,676 s each on 16 vCPUs (AMD EPYC, Intel Xeon).", "r²SCAN relaxation of the stack in the DFT code, 10 runs (381 atoms): 230 to 863 s each on 16 vCPUs (Intel Xeon)."]}